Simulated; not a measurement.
{"formula": "Sr2CoMoO6", "space_group": "P-1", "property": "surface energy and band edges", "of": {"face": "(0 2 -1)", "termination": "O, with O at 0.38 Å beneath it as cut"}, "method": {"name": "r²SCAN+U (U = 2.3 eV on Co and 2.7 eV on Mo) on a slab", "program": "dft"}, "notes": ["The cut isn't flat, but goes round some atoms.", "The cut breaks 27.0 Sr–O (2.53 to 3.02 Å) and 9.0 Co–O (2.07 Å) bonds per nm², for the two new faces together.", "In the slab's middle, the orbitals that have a U started from the crystal's own filling. Near its faces they went on from a thinner slab's, which had started from that too. The free atoms were slightly shaken. The outer ions' other fillings weren't searched, and one may lie lower.", "The slab is bare and stoichiometric. A learned potential (PET-OMat) chose its cut and starting positions, from which r²SCAN+U relaxed it, with its middle held.", "The remaining notes are on the crystal's structure and ground state.", "In our tests on oxides, the gap in r²SCAN with a U missed measured ones by 0.5 eV on average, and was about as often too wide as too narrow.", "r²SCAN+U can choose the wrong magnetic order, or give one to a crystal that really has none.", "With a U, an order of the d orbitals can distort a crystal far more than it really does."], "caution": "Some of these results are doubtful; see the notes after them.", "values": {"surface_energy_J_per_m2": null, "ionisation_energy_eV": null, "electron_affinity_eV": null}, "structure": {"cell": {"a": 5.573, "b": 5.582, "c": 5.591, "alpha": 119.51, "beta": 119.88, "gamma": 90.26}, "sites": [["Sr", "2i", 0.2522, 0.747, 0.4996], ["Co", "1a", 0, 0, 0], ["Mo", "1e", 0.5, 0.5, 0], ["O", "2i", 0.2219, 0.7017, 0.9925], ["O", "2i", 0.2752, 0.2067, 0.9616], ["O", "2i", 0.2832, 0.2809, 0.5206]], "relaxed_in": "r²SCAN+U (U = 2.3 eV on Co and 2.7 eV on Mo)", "starting_structure": "a calculated one from the Materials Project", "slab": {"atoms": 120, "thickness_A": 16.7, "surface_cell": {"a": 5.57, "b": 15.92, "gamma": 89.8}}}, "ground_state": {"method": "r²SCAN+U", "program": "dft", "energy_above_hull_meV_per_atom": 0, "magnetic_order": "antiferromagnetic"}, "notes_on_the_results": {"notes": ["The slab, or the cell that it's set against, may not have kept the crystal's state of spins and orbitals. So its figures are unreliable, and none is given as a value.", "The remaining notes are on the crystal's structure and ground state.", "The crystal's relaxation began in space group I4/m with 10 atoms in the primitive cell, and didn't keep that symmetry."], "on_the_method": {"known_error": "None applies, since it gives no value."}}, "run_times": {"this_property": ["The learned potential PET-OMat, first guess at the structure, which DFT may not use (20 atoms): 15 s on 4 vCPUs (AMD EPYC).", "The learned potential PET-OMat, screening and relaxations of candidate slabs, 3 runs (at most 96 atoms): from 94 s (1 face) to 5.3 min (12 faces) on 16 vCPUs, summing to 8.9 min.", "r²SCAN+U relaxation in a fixed cell, 9 runs (spin-polarised): from 32 s (20 atoms, 72 k-points, 5 steps) to 42 min (120 atoms, 6 k-points, cell with vacuum, 15 steps) on 16 vCPUs, summing to 93 min.", "r²SCAN+U single point, 10 runs (spin-polarised): from 15 s (20 atoms, 72 k-points) to 15 min (100 atoms, 12 k-points, cell with vacuum) on 16 vCPUs, summing to 41 min.", "r²SCAN+U single point with band energies, 4 runs (spin-polarised): from 11 s (20 atoms, 32 k-points, bands at 1 k-point) to 23 min (100 atoms, 12 k-points, bands at 22 k-points, cell with vacuum) on 16 vCPUs (Intel Xeon), summing to 62 min.", "HSE06 single point (20 atoms, 32 k-points, spin-polarised): 67 s on 16 vCPUs (AMD EPYC).", "HSE06 single point, unfinished (60 atoms, 6 k-points, spin-polarised, cell with vacuum): 20 h on 16 vCPUs (Intel Xeon).", "Together these used 375 vCPU-hours.", "These runs were for 3 cuts of its faces together."]}}